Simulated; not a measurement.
{"formula": "C16H14N4NiO6S4", "space_group": "P-1", "property": "orbital make-up of the electronic states", "method": {"name": "r²SCAN+rVV10, with Löwdin's projections of the states", "program": "our DFT code", "known_error": "In our tests on 61 crystals, our DFT code and VASP agreed within 0.05 eV on a centre and 1 point on a share nine times in ten, but another choice of orbitals often changes a share by 10 to 60% of itself, and typically moves a centre by 0.1 eV, or by 0.3 for an early metal's d and 0.7 for a metal's p."}, "notes": ["Our DFT code projects the states on free atoms' orbitals, made orthogonal by Löwdin's method, and our own script averages over energy, so counts and shares are approximate.", "A shell's centre is the mean energy of the middle 80% of its filled states, over all its element's atoms, and its marks are the means around their 10% and 90% points. Its count includes its share of the bonds, so a formally empty shell has one too.", "Energies are from the valence-band top, and states are counted down to −12 eV. A shell may have gaps between its marks, so its centre is a mean and needn't be a level. Weight in a distant band can pull a mark far out, and the centre too.", "The shares of the highest filled and the lowest empty state are means over any states that are degenerate with them. Those within 0.3 eV can differ, since a flatter band nearby can outweigh that state.", "The rest of the states lies in shells that aren't named, such as most elements' outer s, or in no orbital, as between the atoms. Most metals' empty p shells aren't projected on, so their neighbours' counts and shares take in part of that weight."], "caution": "Some of these results are doubtful; see the notes after them.", "structure": {"cell": {"a": 7.019, "b": 8.587, "c": 9.444, "alpha": 64.18, "beta": 72.75, "gamma": 82.91}, "sites": [["Ni", "1a", 0, 0, 0], ["C", "2i", 0.0305, 0.5994, 0.1921], ["C", "2i", 0.1753, 0.6403, 0.023], ["C", "2i", 0.2369, 0.0533, 0.4357], ["C", "2i", 0.2748, 0.8814, 0.4696], ["C", "2i", 0.294, 0.1238, 0.1564], ["C", "2i", 0.3231, 0.8282, 0.3423], ["C", "2i", 0.3332, 0.954, 0.1839], ["C", "2i", 0.3625, 0.6479, 0.3739], ["O", "2i", 0.0178, 0.4496, 0.2969], ["O", "2i", 0.2709, 0.5197, -0.0017], ["O", "2i", 0.4827, 0.442, 0.2907], ["N", "2i", 0.2457, 0.1691, 0.2818], ["N", "2i", 0.4476, 0.6138, 0.2501], ["H", "2i", 0.197, 0.1039, 0.5275], ["H", "2i", 0.2009, 0.2949, 0.2612], ["H", "2i", 0.2651, 0.7889, 0.5939], ["H", "2i", 0.2989, 0.2267, 0.037], ["H", "2i", 0.3235, 0.5484, 0.4987], ["H", "2i", 0.3671, 0.9171, 0.0835], ["H", "2i", 0.4339, 0.5575, 0.8151], ["S", "2i", 0.1064, 0.2312, 0.7785], ["S", "2i", 0.1934, 0.8512, 0.8799]], "relaxed_in": "r²SCAN+rVV10", "starting_structure": "a measured one from the Crystallography Open Database"}, "values": {"filled_shells": {"Ni 3d": {"electrons_per_atom": 8.7, "centre_eV": -1.1, "lower_mark_eV": -3.3, "upper_mark_eV": -0.1}, "C 2p": {"electrons_per_atom": 2.4, "centre_eV": -6.05, "lower_mark_eV": -9.8, "upper_mark_eV": -2.4}, "O 2p": {"electrons_per_atom": 4.5, "centre_eV": -4.91, "lower_mark_eV": -8.6, "upper_mark_eV": -1.5}, "N 2p": {"electrons_per_atom": 3.0, "centre_eV": -6.02, "lower_mark_eV": -10.1, "upper_mark_eV": -1.9}, "H 1s": {"electrons_per_atom": 0.6, "centre_eV": -7.31, "lower_mark_eV": -10.5, "upper_mark_eV": -4.5}, "S 3p": {"electrons_per_atom": 4.3, "centre_eV": -2.95, "lower_mark_eV": -7.0, "upper_mark_eV": -1.0}}, "shares_within_0.3_eV_of_the_valence_band_top_percent": {"Ni 3d": 73, "S 3p": 13, "O 2p": 6, "C 2p": 5, "the rest": 3}, "shares_within_0.3_eV_of_the_conduction_band_bottom_percent": {"C 2p": 46, "O 2p": 24, "S 3p": 13, "N 2p": 10, "Ni 3d": 1, "the rest": 6}, "shares_of_the_highest_filled_state_percent": {"Ni 3d": 63, "S 3p": 26, "O 2p": 6, "C 2p": 4, "the rest": 1}, "shares_of_the_lowest_empty_state_percent": {"C 2p": 45, "O 2p": 31, "S 3p": 16, "H 1s": 1, "N 2p": 1, "the rest": 7}}, "ground_state": {"method": "r²SCAN+rVV10", "program": "our DFT code", "energy_above_hull_meV_per_atom": 299, "magnetic_order": "none"}, "notes_on_the_results": {"notes": ["What a shell has below the lowest energy that is counted, as in the 2s bands of N, O and F, is left out, so its count can be short. That limit may run through a band here, so the marks and centres of N 2p and H 1s may depend on it.", "The remaining notes are on the crystal's structure and ground state.", "In our tests on crystals of molecules, so narrow a gap in r²SCAN+rVV10 was typically 40 to 50% narrower than HSE06's."]}, "run_times": {"this_property": ["Our DFT code, r²SCAN+rVV10 single point with density of states (45 atoms, 48 k-points, 441-point k-mesh for the density of states): 1.8 min on 16 vCPUs (AMD EPYC)."]}}